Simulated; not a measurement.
{"formula": "SrCaSn", "space_group": "Pnma", "property": "point defect", "of": {"defect": "Ca vacancy"}, "method": {"name": "r²SCAN supercell at one k-point, searched from several starting structures in PBEsol, corrected for its size, and set against HSE06's band edges", "program": "VASP 6.6.1, with our DFT code for the band edges and the permittivity, and pydefect 0.10.1 for the correction"}, "notes": ["Charges from +4 to −2 were calculated, in a supercell of 48 atoms whose images lie 12.8 Å apart. There, at one mean-value k-point, away from Γ, VASP relaxed 21 defect structures with PBEsol, and then, with r²SCAN, the best at each charge that the defect held. A relaxation stops, often at its first step in the second functional, once it is predicted to gain under 4 meV more in the first or 8 meV in the second, and that gain is counted. One that runs out of steps may have up to 50 meV left. The size correction (after Kumagai and Oba) uses a static permittivity of 22 to 23 by axis.", "At a charge of 0 or above, the vacancy's holes can bond the anions around it in many ways. So further starting structures brought those anions together, or moved one towards the empty site. The most promising new structures, if any, were also relaxed in r²SCAN, and count where it finds them clearly lower. A still lower one isn't ruled out.", "Only the nearest neighbours are listed, so longer bonds may be left out."], "caution": "Some of these results are doubtful; see the notes after them.", "values": {"host_band_gap_eV": 0.67, "stable_charges": [0, -1, -2], "transition_levels": [{"charges": "0/-1", "above_valence_band_eV": 0.01, "below_conduction_band_eV": 0.66, "kind": "shallow acceptor"}, {"charges": "-1/-2", "above_valence_band_eV": 0.05, "below_conduction_band_eV": 0.62, "kind": "shallow acceptor"}], "formation_energy_with_fermi_level_at_valence_band_top_eV": {"+2": 2.12, "0": 1.99, "-1": 2.0, "-2": 2.05}, "formation_energy_with_fermi_level_in_mid_gap_eV": 1.38, "growth_for_these_energies": {"favours_the_defect": "most", "chemical_potentials_from_elements_at_0_K_eV": {"Ca": -0.83}, "in_equilibrium_with": ["solid SrSn from the Materials Project"]}, "opposite_growth": {"chemical_potentials_from_elements_at_0_K_eV": {"Ca": 0.0}, "in_equilibrium_with": ["elemental Ca"], "adds_to_formation_energy_eV": 0.83}}, "structure": {"cell": {"a": 8.455, "b": 5.17, "c": 9.609}, "sites": [["Sr", "4c", 0.0211, 0.25, 0.1821], ["Ca", "4c", 0.1488, 0.25, 0.5714], ["Sn", "4c", 0.2652, 0.25, 0.8916]], "relaxed_in": "r²SCAN", "starting_structure": "a measured one from the Crystallography Open Database"}, "ground_state": {"method": "r²SCAN", "program": "our DFT code", "energy_above_hull_meV_per_atom": 0, "magnetic_order": "none"}, "notes_on_the_results": {"notes": ["Aligned by the mean electrostatic potential, HSE06's valence-band top lies 0.08 eV below r²SCAN's, and its conduction-band bottom 0.01 eV below r²SCAN's, whose gap is 0.59 eV with the supercell's settings. These values leave out spin–orbit coupling, which narrows the ground state's gap by 0.04 eV. Unless it is said below, a deep level stays put while those edges move, so its depth changes by that edge's shift.", "The level (0/−1) is shallow: no deeper state of its hole was found by a search that began in PBEsol, and a hydrogen-like model with a calculated band mass of 0.45 free-electron masses binds it by roughly 0.012 eV. The level (−1/−2) is shallow: no deeper state of its hole was found by a search that began in PBEsol, and a hydrogen-like model with a calculated band mass of 0.45 free-electron masses binds it by roughly 0.047 eV.", "At a charge of −2, its 4 nearest Sn (at first 3.19 to 3.26 Å away) move about 0.1 Å outwards, its 3 nearest Sr (at first 3.79 to 3.89 Å away) move about 0.25 Å inwards, and its 2 nearest Ca (at first 3.86 Å away) move about 0.05 Å inwards.", "At a charge of +2 it or the atoms near it can rearrange, but the best such structure that was found misses being stable by 0.13 eV where it comes nearest: one Sn atom nearby moves 3.1 Å, into the empty site, and then has 3 Sn at 3.12 to 3.19 Å, 1 Ca at 3.59 Å and 3 Sr at 3.68 to 3.73 Å.", "With the Fermi level at the valence-band top, the formation energy is 2.59 eV at a charge of +4, 2.00 eV at +3 and 2.46 eV at +1. By these runs those charges are never stable, and in a larger cell the defect may not keep them.", "The remaining notes are on the crystal's structure and ground state.", "At its size, the gap in r²SCAN is typically 20 to 40% too narrow, by our tests, and can be under half the real one."], "on_the_method": {"known_error": "This sort of defect wasn't checked systematically, but donors' levels deeper than 0.1 eV were 0.4 eV from measured ones on average, and anion vacancies' 0.6 eV; formation energies were 0.5 eV off for Schottky and Frenkel pairs, nearly all in halides, and a like calculation of neutral oxygen vacancies was 0.8 eV off."}}, "run_times": {"this_property": ["Our DFT code, r²SCAN single point, 2 runs (12 atoms): 11 s (24 k-points) and 19 s (90 k-points) on 4 vCPUs (AMD EPYC).", "Our DFT code, HSE06 single point with band energies (12 atoms, 54 k-points, bands at 4 k-points): 2.5 min on 32 vCPUs (AMD EPYC).", "Our DFT code, r²SCAN single point with band energies (12 atoms, 54 k-points, bands at 4 k-points): 13 s on 4 vCPUs (AMD EPYC).", "Our DFT code, r²SCAN DFPT Γ-point phonons, permittivity and Born charges with their ground state (12 atoms, 90 k-points, further k-points of its own for the field's response): 2.3 min on 16 vCPUs (AMD EPYC).", "pydefect, finite-size charge corrections, 21 runs: 2 to 3 s each on 4 vCPUs, summing to 46 s.", "Its runs, timed or not, include those on the perfect crystal, and any on an element, but not those behind its hull of competing phases."]}}